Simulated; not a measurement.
{"formula": "Cu2CdTe3O8Cl2", "space_group": "P2/c", "property": "magnetic ground state among collinear orders", "method": {"name": "r²SCAN+U+rVV10 (U = 3 eV on Cu)", "program": "dft", "known_error": "It can choose the wrong order, or give one to a crystal that really has none, and on three antiferromagnets of divalent Cu in our tests, r²SCAN with a U made the strongest coupling 1.3 to 1.9 times the measured one. Its competing phases and elements may have used any of our builds. Put on one zero, their energies agreed within 0.13 meV per atom in nine of ten, but about one magnetic run in fifty ended in another state."}, "notes": ["The moments are spins alone, and a site's is that within a sphere whose radius is about 0.4 of its atom's shortest bond.", "A label such as O2 counts that element's sites, in the structure's order.", "The values with spin–orbit coupling rest on a further run, with no atom moved and the spins started along c. All the others leave it out.", "In our tests on ten oxides and oxychlorides of divalent Cu, the gap in r²SCAN with a U missed measured ones by 0.4 eV on average, and was from 1.0 too narrow to 0.4 too wide."], "caution": "Some of these results are doubtful; see the notes after them.", "values": {"magnetic_order": "antiferromagnetic", "kind_of_order_is_decided_in_this_method": true, "net_moment_μB_per_formula_unit": 0.0, "site_moments_μB": {"Cu": [0.7, -0.7], "O2": [0.05, -0.05], "O3": [0.07, -0.07]}, "with_spin_orbit": {"sizes_of_spin_moments_μB": {"Cu": 0.7}}, "without_it_on_the_same_k_points": {"sizes_of_spin_moments_μB": {"Cu": 0.7}}, "list_of_orders": [{"order": "spins opposed in all of the Cu–Cu pairs at 2.99 Å, none at 3.84 Å, all at 6.17 Å and none at 6.85 Å", "energy_meV_per_magnetic_atom": -10.3}, {"order": "spins opposed in all of the Cu–Cu pairs at 2.99 Å, none at 3.84 Å, all at 6.17 Å and all at 6.85 Å", "energy_meV_per_magnetic_atom": -10.2}, {"order": "the ground state's order (spins opposed in all of the Cu–Cu pairs at 2.99 Å, all at 3.84 Å, all at 6.17 Å and all at 6.85 Å)", "energy_meV_per_magnetic_atom": -10.1}, {"order": "spins opposed in all of the Cu–Cu pairs at 2.99 Å, all at 3.84 Å, all at 6.17 Å and none at 6.85 Å", "energy_meV_per_magnetic_atom": -10.1}, {"order": "parallel spins", "energy_meV_per_magnetic_atom": 0}]}, "structure": {"cell": {"a": 8.505, "b": 7.897, "c": 7.924, "beta": 100.05}, "sites": [["Cu", "4g", 0.3565, 0.0979, 0.4139], ["Cd", "2e", 0, 0.8338, 0.25], ["Te", "2e", 0, 0.2523, 0.25], ["Te", "4g", 0.3379, 0.3314, 0.0678], ["Cl", "4g", 0.259, 0.2954, 0.6843], ["O", "4g", 0.1178, 0.262, 0.0294], ["O", "4g", 0.1303, 0.0773, 0.3567], ["O", "4g", 0.352, 0.3211, 0.3094], ["O", "4g", 0.4114, 0.1059, 0.0511]], "relaxed_in": "r²SCAN+U+rVV10 (U = 3 eV on Cu)", "starting_structure": "a calculated one from the Materials Cloud three-dimensional crystals database, as copied in the data set Massive Atomic Diversity"}, "ground_state": {"method": "r²SCAN+U+rVV10", "program": "dft", "energy_above_hull_meV_per_atom": 5}, "notes_on_the_results": {"notes": ["By their coarse meshes of k-points, the list's energies can be several meV off.", "Spins are opposed in all of the Cu–Cu pairs at 3.01 Å and in all at 3.86 Å. The spins form alternating (100) layers, 2.4 to 6.0 Å apart.", "This is the lowest state found from 18 collinear starts. The list's distances and energies, per Cu, are from rougher runs with fewer k-points, on the structure relaxed from parallel spins. With the two compared states relaxed and with the full k-points, this state lies 11.5 meV per Cu below parallel spins. The order that is lowest in the list has no final run to set against this one, so the pattern of the opposed spins is in doubt. The list leaves out further states, from −6.9 up.", "The electrons with a U may settle in several states, and this is the lowest that a search found in this cell."]}}